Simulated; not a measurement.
{"formula": "Pt2CuZn6", "space_group": "C2/m", "property": "orbital make-up of the electronic states", "method": {"name": "r²SCAN, with Löwdin's projections of the states", "program": "our DFT code", "known_error": "In our tests on 61 crystals, our DFT code and VASP agreed within 0.05 eV on a centre and 1 point on a share nine times in ten, but another choice of orbitals often changes a share by 10 to 60% of itself, and typically moves a centre by 0.1 eV, or by 0.3 for an early metal's d and 0.7 for a metal's p."}, "notes": ["Our DFT code projects the states on free atoms' orbitals, made orthogonal by Löwdin's method, and our own script averages over energy, so counts and shares are approximate.", "A shell's centre is the mean energy of the middle 80% of its filled states, over all its element's atoms, and its marks are the means around their 10% and 90% points. Its count includes its share of the bonds, so a formally empty shell has one too.", "In our tests against measurement (in arXiv:1505.05245 and arXiv:2007.11150), r²SCAN put the d states of Zn and Cd 1.6 to 3.2 eV too high.", "Energies are from the Fermi level, and states are counted down to −12 eV, or −17 for Zn 3d. A shell may have gaps between its marks, so its centre is a mean and needn't be a level. Weight in a distant band can pull a mark far out, and the centre too.", "Densities of states are of both spins, and are converged to about 5%, except beside narrow peaks and in dips. Those at the Fermi level are averaged over about 0.1 eV, so beside a steep edge they take in its tail.", "These states are calculated without spin–orbit coupling, which would split Pt 5d."], "caution": "Some of these results are doubtful; see the notes after them.", "values": {"filled_shells": {"Pt 5d": {"electrons_per_atom": 9.4, "centre_eV": -3.69, "lower_mark_eV": -6.2, "upper_mark_eV": -2.0}, "Cu 3d": {"electrons_per_atom": 9.8, "centre_eV": -3.13, "lower_mark_eV": -4.5, "upper_mark_eV": -2.2}, "Zn 3d": {"electrons_per_atom": 10.0, "centre_eV": -7.78, "lower_mark_eV": -8.4, "upper_mark_eV": -7.1}}, "states_at_the_fermi_level_per_eV_per_atom": 0.26, "mean_states_per_eV_per_atom_in_ranges_from_the_fermi_level": {"−1.5 to 0 eV": 0.28, "−0.3 to 0 eV": 0.26, "0 to 0.3 eV": 0.25, "0 to 1.5 eV": 0.23}, "shares_at_the_fermi_level_percent": {"Pt 5d": 15, "Cu 3d": 4, "Zn 3d": 2, "the rest": 79}, "states_at_the_fermi_level_per_eV_per_atom_of_its_element": {"Pt 5d": 0.17, "Cu 3d": 0.1, "Zn 3d": 0.006}}, "structure": {"cell": {"a": 8.587, "b": 3.764, "c": 8.073, "beta": 108.84}, "sites": [["Pt", "4i", 0.3309, 0, 0.7757], ["Cu", "2a", 0, 0, 0], ["Zn", "4i", -0.0004, 0, 0.6738], ["Zn", "4i", 0.3338, 0, 0.4417], ["Zn", "4i", 0.335, 0, 0.1062]], "relaxed_in": "r²SCAN", "starting_structure": "a calculated one from the Alexandria database"}, "ground_state": {"method": "r²SCAN", "program": "our DFT code", "energy_above_hull_meV_per_atom": 27, "magnetic_order": "none"}, "notes_on_the_results": {"notes": ["Within 1.5 eV of the Fermi level the density of states, per eV and atom and averaged over about 0.1 eV, is highest (0.34) at the lower end of that range. Within 1.5 eV of the Fermi level it is lowest (0.21) at +1.45 eV.", "The rest of the states lies in shells that aren't named, such as most elements' outer s, or in no orbital, as between the atoms. At the Fermi level it is so large that the named shells are a poor description. Most metals' empty p shells aren't projected on, so their neighbours' counts and shares take in part of that weight."]}, "run_times": {"this_property": ["Our DFT code, r²SCAN single point with density of states (9 atoms, 11×11×11 k-mesh, 20×20×20 k-mesh for the density of states): 1.9 min on 16 vCPUs (AMD EPYC)."]}}